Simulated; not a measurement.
{"material": "amorphous SiO₂/largely crystalline HfO₂ with an oxide layer of 50% Ga and 50% Sn, at 3.6×10¹⁴ cations/cm²", "family": "thinner and thicker dipole layers between amorphous silica and largely crystalline hafnia", "design": {"dopant": "Sn", "codopant": "Ga", "share": 50, "cations": 4}, "added_cations_1e14_per_cm2": {"Ga": 1.81, "Sn": 1.81}, "method": "Learned potentials made this structure. NEP89 quenched the two films, and PET-MAD relaxed them, and then, with every mass set to 25 u, melted the middle of the stack at 5000 K, held it at 3200 K for 4.5 ps, cooled it to 1400 K in 9 ps and then to 100 K, and relaxed it. r²SCAN at 500 eV (PAW, Γ point, dipole correction) then relaxed it for up to 12 steps, towards 0.12 eV/Å. Atoms tagged 0 stayed where the potentials put them, and those tagged 2 moved as one body. The undoped stacks' and crystalline oxides' values were calculated beforehand in the DFT code, with the same PAW files. A threshold shift is the vacuum step of a blank, which is the same stack with a layer of HfO₂, less this stack's. The blank's layer has as many cations as this one. What HSE06 adds to the blank is taken from a blank with eight. No cell was tested for whether bonds still join the silica to the hafnia.", "check_against_measurements": "At this dose the method failed its check. With La, Al and Y, mean shifts from the blank were 0.165 V off, where predicting no shift gives 0.166, though the three came out in the measured order. From the stack with no layer, which wasn't the check's zero, they were 0.05 V off. The measured values were interpolated or scaled from other doses, and the other elements and quantities are unchecked at this one. No measured shift was compared for Ga. No measured shift was compared for Sn.", "limits": "There is no silicon channel, gate metal or fixed charge, and the layer was put at the interface by hand. The potentials have no explicit long-range electrostatics. PET-MAD's energies favour large dipoles more than r²SCAN's do, so it probably exaggerates differences between layers. The slab's free faces can set its gap. The melt's height is fixed by an assumed volume for each oxide, which the added thickness mostly repeats.", "note": "This is one small glass. Its step scatters from glass to glass by 0.6 to 1.2 V, depending on the layer, so only the mean of many is a prediction. A state's shares are as the DFT code divides it among the atoms, and another division would give other shares.", "zero_of_the_shifts": "The blank only adds HfO₂ to HfO₂, which should shift nothing, yet its vacuum step lies 0.21 ± 0.05 V from that of the stack with no layer, for an unknown cause. So the zero of these shifts is unsure by about that much, and those from the blank were mostly more negative than the measured ones.", "threshold_shift_of_all_cells_V": {"mean": 0.028, "standard_error": 0.079, "cells": 119, "mean_from_the_stack_with_no_layer": 0.277}, "r2SCAN": {"vacuum_step_hafnia_less_silica_eV": -2.007, "slab_gap_eV": 3.671, "highest_filled_state_shares": {"O": 0.95, "Si": 0.03, "Hf": 0.01, "Ga": 0.01, "Sn": 0.0}, "lowest_empty_state_shares": {"O": 0.55, "Si": 0.03, "Hf": 0.09, "Ga": 0.01, "Sn": 0.32}, "threshold_shift_V": 0.778, "largest_force_left_eV_per_angstrom": 0.107, "dopants": {"Ga": {"effective_coordination_number": 3.83, "oxygen_bond_angstrom": 1.856, "share_of_its_oxygens_on_Si": 0.57, "share_of_its_oxygens_on_Hf": 0.43}, "Sn": {"effective_coordination_number": 5.07, "oxygen_bond_angstrom": 2.038, "share_of_its_oxygens_on_Si": 0.27, "share_of_its_oxygens_on_Hf": 0.82}}, "Si_O_Si_bridges": 43, "oxygens_on_one_Si": 10, "O_O_bonds": 0}, "structure_from_the_learned_potentials": {"cell_angstrom": [10.5, 10.5, 28.0], "elements": "O Si Si O O O Si O O O O Si O Si Si O Si Si O O O Si Si O O O O O O O O O Si O O O Si Si O O O Si O O O O Si O Si O Si O O O O Si O O Si Si O O Si Si O O Si O Si O O O Hf O O Hf O O Hf O O O Hf Hf Hf O O Hf O O Hf O O Hf O O O Hf O O O O O O Hf Hf O O O O O O O O O O O Hf Hf O O O O O O Hf Hf O O Hf O O Hf Hf Hf O O O O Hf O Hf Hf Hf Ga O O O Sn Sn O O Ga O O", "tags": "11011110011110101111101110110111100101000000001100000110011111001001000012212211222112212211122211111112211121121222122111212212221122222111122111111111111", "positions_angstrom": [[1.604, 2.511, 9.687], [1.421, 7.795, 9.494], [0.545, 3.571, 9.04], [9.661, 4.44, 14.439], [0.0, 4.539, 10.255], [7.782, 4.442, 12.823], [4.669, 2.127, 11.804], [4.433, 6.752, 5.453], [5.133, 9.379, 5.949], [9.169, 10.492, 11.154], [4.836, 5.491, 9.662], [9.863, 5.996, 10.668], [4.946, 0.716, 12.629], [8.955, 9.348, 7.089], [5.226, 9.72, 12.001], [5.259, 4.156, 5.509], [8.97, 10.172, 15.558], [9.703, 1.458, 11.788], [0.756, 1.659, 12.16], [5.074, 1.772, 10.265], [5.775, 5.918, 12.366], [8.358, 6.497, 8.343], [2.451, 9.445, 11.755], [5.553, 3.272, 12.461], [3.155, 2.667, 11.845], [4.256, 7.725, 7.89], [8.418, 6.271, 9.974], [9.879, 6.395, 12.212], [6.817, 6.023, 8.266], [7.395, 6.27, 18.865], [7.615, 10.378, 14.738], [5.827, 9.017, 13.363], [5.972, 0.623, 9.568], [9.848, 2.943, 8.065], [9.446, 10.3, 8.303], [3.954, 8.821, 11.617], [4.066, 5.213, 5.887], [1.973, 1.842, 11.113], [5.896, 3.523, 7.919], [5.955, 1.586, 5.993], [10.474, 4.151, 5.776], [6.244, 3.152, 6.373], [1.408, 8.662, 8.126], [2.59, 8.597, 5.886], [10.284, 9.016, 6.164], [8.441, 7.936, 7.663], [6.456, 4.509, 11.92], [9.602, 2.057, 10.244], [6.064, 0.06, 6.607], [7.864, 3.404, 6.186], [1.165, 8.214, 6.593], [2.559, 4.74, 5.439], [1.379, 4.453, 7.942], [7.463, 1.111, 9.287], [2.578, 0.352, 10.941], [1.242, 4.994, 6.39], [0.971, 6.608, 6.422], [2.589, 6.688, 9.547], [8.505, 3.443, 13.9], [8.965, 0.661, 9.618], [6.087, 9.888, 10.649], [6.801, 4.18, 10.36], [9.262, 3.897, 6.851], [3.867, 6.323, 8.68], [1.426, 8.611, 10.865], [5.434, 0.229, 8.107], [4.122, 8.143, 6.292], [0.067, 6.988, 9.563], [6.134, 4.733, 8.98], [9.126, 5.378, 7.493], [7.634, 10.082, 6.45], [3.843, 5.244, 7.486], [3.821, 2.193, 17.064], [5.623, 7.641, 20.744], [5.622, 10.364, 20.551], [7.404, 2.424, 17.025], [9.122, 7.64, 20.743], [7.374, 5.154, 22.506], [0.398, 7.357, 17.081], [7.471, 0.986, 18.927], [9.125, 10.364, 20.551], [0.372, 2.714, 22.556], [9.122, 3.861, 22.132], [9.184, 4.846, 18.49], [5.573, 4.815, 18.429], [3.871, 5.155, 22.506], [9.12, 2.39, 20.743], [5.828, 7.051, 13.947], [3.872, 7.963, 22.558], [7.372, 2.713, 22.561], [9.036, 10.104, 18.498], [0.245, 0.946, 18.915], [9.142, 6.237, 16.988], [9.124, 9.11, 22.134], [0.373, 7.962, 22.557], [0.373, 10.405, 22.508], [0.331, 8.936, 18.44], [2.21, 4.856, 18.465], [2.159, 3.423, 16.855], [2.114, 9.452, 13.301], [5.679, 8.788, 16.403], [7.624, 6.872, 14.818], [4.158, 7.074, 14.912], [0.371, 5.155, 22.506], [2.123, 3.86, 22.132], [7.399, 7.352, 17.065], [3.856, 8.953, 18.284], [6.07, 0.812, 16.933], [7.372, 10.403, 22.508], [1.909, 0.941, 16.968], [3.922, 0.956, 18.749], [9.124, 5.114, 20.548], [4.096, 1.036, 15.358], [2.123, 10.363, 20.551], [5.623, 5.115, 20.55], [5.623, 2.39, 20.745], [7.323, 8.887, 18.532], [5.623, 3.861, 22.133], [7.372, 6.526, 21.032], [1.987, 8.74, 16.419], [0.185, 7.327, 14.952], [0.377, 6.267, 18.879], [2.123, 2.389, 20.743], [7.38, 3.786, 18.557], [3.872, 2.714, 22.558], [3.872, 1.274, 21.034], [3.86, 7.38, 16.881], [7.373, 7.962, 22.56], [2.122, 5.114, 20.549], [2.123, 9.11, 22.133], [5.519, 3.352, 16.897], [7.569, 2.87, 15.083], [0.372, 6.525, 21.031], [5.623, 9.111, 22.134], [0.371, 1.274, 21.033], [2.122, 7.641, 20.741], [3.872, 10.404, 22.509], [10.304, 10.21, 14.712], [3.896, 6.262, 18.822], [2.081, 10.026, 18.328], [2.12, 6.242, 16.954], [7.372, 1.275, 21.034], [3.872, 6.526, 21.032], [5.647, 10.061, 18.43], [1.13, 8.953, 14.685], [9.063, 0.819, 16.775], [8.88, 2.122, 12.98], [3.863, 3.7, 18.709], [5.67, 10.422, 15.096], [0.496, 2.326, 17.41], [5.662, 6.24, 16.941], [9.322, 3.314, 17.073], [9.471, 6.218, 14.017], [8.959, 8.853, 16.596], [0.489, 3.768, 18.854]]}, "structure_after_r2SCAN": {"cell_angstrom": [10.5, 10.5, 28.0], "elements": "O Si Si O O O Si O O O O Si O Si Si O Si Si O O O Si Si O O O O O O O O O Si O O O Si Si O O O Si O O O O Si O Si O Si O O O O Si O O Si Si O O Si Si O O Si O Si O O O Hf O O Hf O O Hf O O O Hf Hf Hf O O Hf O O Hf O O Hf O O O Hf O O O O O O Hf Hf O O O O O O O O O O O Hf Hf O O O O O O Hf Hf O O Hf O O Hf Hf Hf O O O O Hf O Hf Hf Hf Ga O O O Sn Sn O O Ga O O", "tags": "11011110011110101111101110110111100101000000001100000110011111001001000012212211222112212211122211111112211121121222122111212212221122222111122111111111111", "positions_angstrom": [[1.723, 2.598, 9.691], [1.436, 7.793, 9.478], [0.545, 3.571, 9.04], [9.978, 4.413, 14.213], [-0.002, 4.539, 10.239], [8.099, 4.299, 12.543], [4.868, 1.982, 11.814], [4.433, 6.752, 5.453], [5.133, 9.379, 5.949], [9.21, 10.453, 11.085], [4.847, 5.499, 9.668], [9.894, 6.007, 10.606], [5.22, 0.5, 12.515], [8.955, 9.348, 7.089], [5.482, 9.529, 11.758], [5.259, 4.156, 5.509], [9.298, 10.064, 15.146], [9.948, 1.307, 11.71], [1.017, 1.356, 12.015], [5.216, 1.726, 10.259], [5.959, 5.709, 12.39], [8.358, 6.497, 8.343], [2.728, 9.429, 11.52], [5.81, 3.078, 12.486], [3.346, 2.498, 11.873], [4.256, 7.725, 7.89], [8.426, 6.276, 9.975], [10.024, 6.478, 12.11], [6.817, 6.023, 8.266], [7.711, 6.147, 18.468], [7.954, 10.27, 14.308], [6.088, 8.775, 13.075], [6.11, 0.638, 9.491], [9.848, 2.943, 8.065], [9.446, 10.3, 8.303], [4.185, 8.731, 11.258], [4.066, 5.213, 5.887], [2.197, 1.759, 10.984], [5.896, 3.523, 7.919], [5.955, 1.586, 5.993], [10.474, 4.151, 5.776], [6.244, 3.152, 6.373], [1.408, 8.662, 8.126], [2.59, 8.597, 5.886], [10.284, 9.016, 6.164], [8.441, 7.936, 7.663], [6.646, 4.339, 11.871], [9.802, 2.0, 10.208], [6.064, 0.06, 6.607], [7.864, 3.404, 6.186], [1.165, 8.214, 6.593], [2.559, 4.74, 5.439], [1.379, 4.453, 7.942], [7.56, 1.241, 9.207], [2.858, 0.311, 10.657], [1.242, 4.994, 6.39], [0.971, 6.608, 6.422], [2.578, 6.663, 9.537], [8.832, 3.41, 13.692], [9.017, 0.685, 9.583], [6.37, 9.839, 10.462], [6.837, 4.101, 10.289], [9.262, 3.897, 6.851], [3.867, 6.323, 8.68], [1.523, 8.641, 10.834], [5.434, 0.229, 8.107], [4.122, 8.143, 6.292], [0.069, 7.012, 9.51], [6.134, 4.733, 8.98], [9.126, 5.378, 7.493], [7.634, 10.082, 6.45], [3.843, 5.244, 7.486], [4.129, 2.114, 16.695], [5.989, 7.512, 20.353], [5.987, 10.235, 20.16], [7.747, 2.291, 16.704], [9.488, 7.511, 20.352], [7.74, 5.025, 22.114], [0.759, 7.264, 16.753], [7.845, 0.884, 18.548], [9.491, 10.234, 20.16], [0.738, 2.584, 22.164], [9.488, 3.732, 21.741], [9.531, 4.726, 18.11], [5.924, 4.705, 18.025], [4.237, 5.026, 22.115], [9.486, 2.261, 20.352], [6.057, 6.896, 13.9], [4.237, 7.834, 22.167], [7.738, 2.584, 22.17], [9.388, 9.998, 18.101], [0.599, 0.84, 18.521], [9.511, 6.15, 16.647], [9.49, 8.981, 21.743], [0.739, 7.833, 22.166], [0.739, 10.276, 22.117], [0.675, 8.84, 18.094], [2.539, 4.735, 18.087], [2.476, 3.334, 16.469], [2.613, 9.486, 13.111], [6.04, 8.605, 15.93], [7.989, 6.797, 14.578], [4.26, 7.005, 14.6], [0.737, 5.026, 22.115], [2.489, 3.731, 21.741], [7.753, 7.251, 16.697], [4.242, 8.864, 17.916], [6.523, 0.608, 16.53], [7.738, 10.274, 22.117], [2.243, 0.845, 16.587], [4.282, 0.853, 18.355], [9.49, 4.985, 20.157], [4.467, 0.914, 15.088], [2.489, 10.234, 20.16], [5.989, 4.986, 20.159], [5.989, 2.26, 20.354], [7.665, 8.783, 18.164], [5.989, 3.732, 21.742], [7.738, 6.396, 20.641], [2.346, 8.667, 16.128], [0.579, 7.258, 14.672], [0.733, 6.135, 18.52], [2.489, 2.26, 20.352], [7.728, 3.68, 18.206], [4.238, 2.584, 22.168], [4.238, 1.145, 20.643], [4.167, 7.281, 16.545], [7.739, 7.833, 22.169], [2.487, 4.985, 20.158], [2.488, 8.981, 21.742], [5.861, 3.192, 16.582], [7.823, 2.888, 14.829], [0.737, 6.396, 20.64], [5.989, 8.982, 21.743], [0.737, 1.145, 20.642], [2.488, 7.512, 20.35], [4.238, 10.275, 22.118], [10.625, 10.055, 14.287], [4.282, 6.147, 18.432], [2.44, 9.929, 17.945], [2.451, 6.142, 16.618], [7.737, 1.146, 20.643], [4.238, 6.396, 20.641], [6.006, 9.954, 18.062], [1.514, 8.869, 14.361], [9.434, 0.717, 16.361], [9.261, 2.026, 12.945], [4.194, 3.6, 18.334], [6.017, 10.301, 14.698], [0.833, 2.212, 17.014], [6.009, 6.1, 16.444], [9.662, 3.196, 16.715], [9.732, 6.2, 13.872], [9.276, 8.775, 16.223], [0.835, 3.635, 18.478]]}, "run_times": ["melt and quench of 2 cells with the learned potential PET-MAD, 64 runs (155 atoms): 1,915 to 4,981 s each on 4 vCPUs (AMD EPYC, Intel Xeon).", "r²SCAN relaxation, 128 runs (155 atoms): 108 to 999 s each on 16 vCPUs (AMD EPYC, Intel Xeon).", "HSE06 single point, 4 runs (155 atoms): 549 to 798 s each on 16 vCPUs (AMD EPYC, Intel Xeon)."]}